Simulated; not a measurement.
{"formula": "Ce3Al", "space_group": "P6_3/mmc", "property": "relaxed structure and ground state", "method": {"name": "r²SCAN+D4", "program": "dft", "in_general": "The crystal is relaxed with density functional theory in a plane-wave PAW code, using r²SCAN+D4, with spin. That is r²SCAN, a meta-GGA functional, with the D4 correction for dispersion forces. DFT starts from a learned potential's guess (PET-MAD or PET-OMat) where that lies near the starting structure, and from the starting structure too where the guess goes far. A few collinear magnetic orders are tried wherever a moment survives, and the relaxation keeps the starting symmetry unless such an order lowers it. All this is at 0 K, for perfectly ordered crystals, without zero-point energy, spin–orbit coupling or a Hubbard U. D4 adds an attraction between pairs of atoms, whose strength goes by their elements, their numbers of neighbours and their estimated charges, and a term for triples. For many elements the pairs' strength can change abruptly with the number of neighbours, which put steps of up to 40 meV per atom in the energies of their measured crystals as we scaled the cells. Such steps turned up with Be, Na, Mg, K, Ca, Cr, Mn, Fe, Co, Ni, Rb, Sr, Tc, Ru, Pd, In, Sn, Cs, Ba, Eu, Re, Os, Tl and Pb, though seldom with some of them. Smaller ones, of up to about 7 meV per atom, also turned up with some of the other elements, most often Mo and W."}, "notes": ["r²SCAN leaves the 4f electron of trivalent Ce at the Fermi level, which can make an insulator a metal. A partly filled 4f shell has several states in r²SCAN, and a calculation can end in one that is up to 0.1 eV per atom above the lowest."], "structure": {"cell": {"a": 6.733, "c": 5.304}, "sites": [["Ce", "6h", 0.8166, 0.6332, 0.25], ["Al", "2c", "1/3", "2/3", 0.25]], "relaxed_in": "r²SCAN+D4", "starting_structure": "a measured one from the Crystallography Open Database", "before_relaxation": {"space_group": "P6_3/mmc", "cell": {"a": 7.043, "c": 5.451}, "sites": [["Ce", "6h", 0.8238, 0.6476, 0.25], ["Al", "2c", "1/3", "2/3", 0.25]]}}, "values": {"volume_Å3_per_atom": 26.03, "density_g_per_cm3": 7.13, "formation_energy_eV_per_atom": -0.202, "band_gap_eV": 0.0, "magnetic_order": "antiferromagnetic", "net_spin_moment_μB_per_formula_unit": 0.0, "largest_atomic_spin_moment_μB": 0.76}, "measured": ["Measured at an unlisted temperature: a = 7.043 Å and c = 5.451 Å (Havinga, Journal of the Less-Common Metals 41, 241, 1975; COD 1540060). The relaxed volume is 11.1% smaller. In the measured cell, the relaxed fractional coordinates put every atom within 0.09 Å of its measured place."], "notes_on_the_results": {"notes": ["Relaxed Ce₃Al: space group P6_3/mmc, 8 atoms in the primitive cell, 26.03 Å³ per atom, 7.13 g/cm³", "Neighbours: Ce has 8 Ce (2 at 3.03, 4 at 3.41 and 2 at 3.70 Å) and 4 Al (2 at 3.18 and 2 at 3.37 Å) [anticuboctahedron]. Al has 12 Ce (6 at 3.18 and 6 at 3.37 Å) [anticuboctahedron].", "DFT ends in this structure both from the starting structure and from a learned potential's guess.", "Formation energy: −0.202 eV per atom, from fcc Ce (space group Fm-3m) and fcc Al (space group Fm-3m).", "Magnetism: undecided, since the lowest states are too close to rank with confidence. One has a net moment of 3.1 μB per formula unit, and the results here are for another, which is antiferromagnetic, with no net moment. Spins are parallel out to 3.03 Å, and opposed in half of the Ce–Ce pairs at 3.41 Å and in none at 3.70 Å. The spins form (001) layers 2.7 Å apart, two up and two down. The moments within atomic spheres, whose radii are about 0.4 of each atom's shortest bond and so grow with it, are Ce ±0.76 μB.", "This is the lowest state found from 15 collinear starts. On the structure relaxed from parallel spins, rougher runs with fewer k-points give the states these energies in meV per Ce, by the share of Ce–Ce pairs that are opposed: parallel, 0; this order (none at 3.07 Å, half at 3.39 Å and none at 3.66 Å), +0.5; none at 3.07 Å, half at 3.39 Å and 2/3 at 3.66 Å, +3.4; none at 3.07 Å, 1/3 at 3.39 Å and 2/3 at 3.66 Å, +11.4. With each relaxed and with the full k-points, this state lies 1.3 meV per Ce below parallel spins. The list leaves out further states, from +12.4 up.", "Band gap (r²SCAN+D4): none, so it is a metal. The density of states at the Fermi level, averaged over about 0.1 eV, is 1.80 per eV per atom."]}, "run_times": {"this_calculation": ["r²SCAN+D4 single point, 14 runs (8 atoms): from 16 s (189 k-points, light settings) to 6.9 min (189 k-points, spin-polarised, light settings) on 4 vCPUs, summing to 27 min.", "r²SCAN+D4 single point, 9 runs (spin-polarised): from 21 s (16 atoms, 108 k-points, light settings) to 1.8 min (16 atoms, 126 k-points, light settings) on 16 vCPUs (AMD EPYC), summing to 8.3 min.", "r²SCAN+D4 relaxation, 2 runs (spin-polarised, 6 steps): 84 s (8 atoms, 252 k-points) and 4.7 min (16 atoms, 144 k-points) on 16 vCPUs.", "r²SCAN+D4 relaxation, 2 runs (8 atoms, 80 k-points, spin-polarised, 5 steps): 56 to 59 s each on 4 vCPUs (AMD EPYC).", "r²SCAN+D4 single point with band energies (16 atoms, 320 k-points, bands at 103 k-points, spin-polarised): 87 s on 16 vCPUs (AMD EPYC).", "Together these used 6.1 vCPU-hours."]}}